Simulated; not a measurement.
{"formula": "SrNi(SO4)2", "space_group": "R-3", "property": "infrared spectrum", "method": {"name": "r²SCAN+U (U = 2.4 eV on Ni), from the harmonic vibrations at Γ and the Born charges, with those charges from Berry phases, and with the electronic permittivity in HSE06", "program": "dft", "known_error": "In our tests of r²SCAN on 200 measured infrared and Raman lines of 41 crystals, half of the frequencies were within 1.6% and nine in ten within 7%, soft ones worst, but no intensity was compared with a measurement; none of those tests was on a magnet."}, "notes": ["In our tests HSE06's electronic permittivity was 5% below the measured one in MnO, and 7 to 25% below PBEsol+U's in four oxides.", "By symmetry, the optical modes are 5Ag + 5Eg, seen in Raman spectra alone; and 6Au + 6Eu, seen in infrared spectra alone.", "Only a few kinds of bond are examined in naming a mode's motion, so it may also stretch others.", "The lines are at their harmonic, transverse frequencies. Stability away from Γ wasn't calculated. Intensities are areas, averaged over directions and for a mole of the formula as it's written. A relative one has the largest as 100, and is null where symmetry forbids the line. Brackets give the direction of the field that is absorbed. Only the main shares of the kinetic energy are given.", "The remaining notes are on the crystal's structure and ground state.", "In our tests on oxides of divalent Mn or Ni, the gap in r²SCAN with a U was mostly too narrow, by up to 1.8 eV.", "r²SCAN+U can choose the wrong magnetic order, or give one to a crystal that really has none."], "caution": "The crystal's structure or ground state is in some doubt; see the notes after the results.", "values": {"infrared_active_lines": 12, "strongest_line_cm-1": 1104, "its_intensity_km_per_mol": 3638, "total_intensity_km_per_mol": 6990, "highest_polar_longitudinal_frequency_cm-1": 1211, "lines": [{"frequency_cm-1": 103, "symmetry": "Eu (⊥ c)", "relative_intensity": 3, "raman_active": false, "kinetic_energy": "Sr 62%, O 22%"}, {"frequency_cm-1": 119, "symmetry": "Au (∥ c)", "relative_intensity": 4, "raman_active": false, "kinetic_energy": "Sr 72%, O 18%"}, {"frequency_cm-1": 138, "symmetry": "Eu (⊥ c)", "relative_intensity": 3, "raman_active": false, "kinetic_energy": "O 84%", "motion": "turns SO₄ groups"}, {"frequency_cm-1": 152, "symmetry": "Eg", "relative_intensity": null, "raman_active": true, "kinetic_energy": "O 77%, S 23%", "motion": "shifts SO₄ groups"}, {"frequency_cm-1": 209, "symmetry": "Ag", "relative_intensity": null, "raman_active": true, "kinetic_energy": "O 66%, S 34%", "motion": "shifts SO₄ groups"}, {"frequency_cm-1": 215, "symmetry": "Au (∥ c)", "relative_intensity": 2, "raman_active": false, "kinetic_energy": "O 51%, Ni 46%"}, {"frequency_cm-1": 219, "symmetry": "Eg", "relative_intensity": null, "raman_active": true, "kinetic_energy": "O 90%", "motion": "turns SO₄ groups"}, {"frequency_cm-1": 243, "symmetry": "Eu (⊥ c)", "relative_intensity": 14, "raman_active": false, "kinetic_energy": "Ni 66%, O 27%"}, {"frequency_cm-1": 309, "symmetry": "Ag", "relative_intensity": null, "raman_active": true, "kinetic_energy": "O 95%", "motion": "turns SO₄ groups"}, {"frequency_cm-1": 321, "symmetry": "Au (∥ c)", "relative_intensity": 3, "raman_active": false, "kinetic_energy": "O 60%, Ni 35%", "motion": "turns SO₄ groups"}, {"frequency_cm-1": 454, "symmetry": "Eu (⊥ c)", "relative_intensity": 0, "raman_active": false, "kinetic_energy": "O 98%", "motion": "bends SO₄ groups"}, {"frequency_cm-1": 474, "symmetry": "Eg", "relative_intensity": null, "raman_active": true, "kinetic_energy": "O 99%", "motion": "bends SO₄ groups"}, {"frequency_cm-1": 589, "symmetry": "Au (∥ c)", "relative_intensity": 6, "raman_active": false, "kinetic_energy": "O 76%, S 24%", "motion": "bends SO₄ groups"}, {"frequency_cm-1": 602, "symmetry": "Ag", "relative_intensity": null, "raman_active": true, "kinetic_energy": "O 84%, S 16%", "motion": "bends SO₄ groups"}, {"frequency_cm-1": 635, "symmetry": "Eu (⊥ c)", "relative_intensity": 13, "raman_active": false, "kinetic_energy": "O 74%, S 25%", "motion": "bends SO₄ groups"}, {"frequency_cm-1": 635, "symmetry": "Eg", "relative_intensity": null, "raman_active": true, "kinetic_energy": "O 77%, S 23%", "motion": "bends SO₄ groups"}, {"frequency_cm-1": 994, "symmetry": "Au (∥ c)", "relative_intensity": 0, "raman_active": false, "kinetic_energy": "O 100%", "motion": "stretches S–O symmetrically"}, {"frequency_cm-1": 998, "symmetry": "Ag", "relative_intensity": null, "raman_active": true, "kinetic_energy": "O 100%", "motion": "stretches S–O symmetrically"}, {"frequency_cm-1": 1087, "symmetry": "Au (∥ c)", "relative_intensity": 44, "raman_active": false, "kinetic_energy": "O 57%, S 43%", "motion": "stretches S–O antisymmetrically"}, {"frequency_cm-1": 1104, "symmetry": "Eu (⊥ c)", "relative_intensity": 100, "raman_active": false, "kinetic_energy": "O 58%, S 42%", "motion": "stretches S–O antisymmetrically"}, {"frequency_cm-1": 1106, "symmetry": "Eg", "relative_intensity": null, "raman_active": true, "kinetic_energy": "O 57%, S 43%", "motion": "stretches S–O antisymmetrically"}, {"frequency_cm-1": 1170, "symmetry": "Ag", "relative_intensity": null, "raman_active": true, "kinetic_energy": "O 55%, S 45%", "motion": "stretches S–O antisymmetrically"}]}, "structure": {"cell": {"a": 4.764, "c": 21.249}, "sites": [["Sr", "3a", 0, 0, 0], ["Ni", "3b", 0, 0, 0.5], ["S", "6c", 0, 0, 0.2459], ["O", "6c", 0, 0, 0.3158], ["O", "18f", 0.0083, 0.3002, 0.225]], "relaxed_in": "r²SCAN+U (U = 2.4 eV on Ni)", "starting_structure": "a calculated one from the Alexandria database"}, "ground_state": {"method": "r²SCAN+U", "program": "dft", "energy_above_hull_meV_per_atom": 23, "magnetic_order": "ferromagnetic", "kind_of_order_is_decided_in_this_method": false}, "notes_on_the_results": {"notes": ["The Born charges, as means over directions and each element's atoms, are 2.58 for Sr, 2.37 for Ni, 3.66 for S and −1.53 for O. A line's dipole needn't follow from the mean Born charges, since their principal values run from −2.48 to −0.90 for O.", "The remaining notes are on the crystal's structure and ground state.", "The magnetic order is undecided, since the lowest states are too close to rank with confidence."]}, "run_times": {"this_property": ["r²SCAN+U finite-difference Γ-point phonons with their ground state (12 atoms, 81 k-points, spin-polarised): 2.3 min on 16 vCPUs (Intel Xeon).", "r²SCAN+U single point with Berry-phase polarisation (12 atoms, 5×5×5 k-mesh, spin-polarised): 19 s on 4 vCPUs (Intel Xeon).", "r²SCAN+U single point with Berry-phase polarisation, 12 runs (12 atoms, 5×5×5 k-mesh, spin-polarised): 10 to 21 s each on 16 vCPUs (Intel Xeon), summing to 2.9 min.", "HSE06 single point (12 atoms, 25 k-points, spin-polarised): 8 s on 16 vCPUs (AMD EPYC).", "HSE06 DFPT permittivity and Born charges with their ground state (12 atoms, 25 k-points, further k-points of its own for the field's response, spin-polarised): 2.0 min on 16 vCPUs (Intel Xeon).", "Together these used 2.0 vCPU-hours."]}}